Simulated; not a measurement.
{"formula": "InF", "space_group": "Pbcm", "property": "refractive index and optical absorption", "method": {"name": "r²SCAN+rVV10 by independent particles, moved to HSE06's gap, without excitons, local fields, phonons or spin–orbit coupling", "program": "dft", "known_error": "In our tests on 54 crystals with direct gaps over 1.2 eV, it missed the refractive index measured below the gap by 3% on average, while Abbe numbers were about a quarter too high, and absorption near the edge was often only half the measured."}, "notes": ["Local fields would lower the index and the absorption most for light polarised perpendicular to its layers. In our tests on four layered semiconductors, that index less the one within the layers was 0.2 to 0.6 too high, so a large birefringence may be half the real one, and a small one many times too small or of the wrong sign.", "The onsets share the error of HSE06's gap. In our tests on 31 oxides and halides of Zn, Cd, Ga, In, Ge, Sn or Sb, HSE06's gap was nearly always narrower than the measured one, by 0.55 eV on average.", "Coordinates of k are in the reciprocal axes of the conventional cell."], "caution": "Some of these results are doubtful; see the notes after them.", "values": {"refractive_index_at_long_wavelengths": 2.81, "electronic_permittivity": 7.91, "refractive_index_at_589_nm": 3.68, "refractive_index_at_589_nm_by_polarisation": {"along a": 2.8, "along b": 3.73, "along c": 4.36}, "birefringence_at_long_wavelengths": 0.549, "birefringence_at_589_nm": 1.557, "abbe_number": null, "onset_of_direct_absorption_at_1_per_μm_eV": 2.02, "onset_above_band_gap_eV": 1.11, "onset_of_direct_absorption_at_10_per_μm_eV": 2.38, "direct_absorption_at_589_nm_per_μm": 2.8, "efficiency_of_an_ideal_solar_cell_0.5_μm_thick_by_direct_absorption_percent": 8.7}, "structure": {"cell": {"a": 5.925, "b": 5.459, "c": 4.642}, "sites": [["In", "4d", 0.234, 0.0083, 0.25], ["F", "4d", 0.3887, 0.6107, 0.25]], "relaxed_in": "r²SCAN+rVV10", "starting_structure": "a calculated one, made by putting other elements into a structure from the Materials Project or the Crystallography Open Database and relaxing it with the learned potential PET-OMat"}, "ground_state": {"method": "r²SCAN+rVV10", "program": "dft", "energy_above_hull_meV_per_atom": 36, "magnetic_order": "none"}, "notes_on_the_results": {"notes": ["Every transition is moved up by 0.21 eV, which makes the least direct gap 1.31 eV, as in HSE06. The band gap in HSE06 is 0.91 eV, and without phonons nothing is absorbed between the two.", "The transition across r²SCAN+rVV10's least direct gap, at the zone-boundary point k = (0.5, 0, 0), is forbidden or nearly so: its Kane energy 2|p|²/m is under 0.01 eV. The first transition at that point whose mean Kane energy is 1 eV or more lies 0.70 eV higher.", "Direct absorption that is under 1 per μm, but can still matter in a thick piece, begins at the least direct gap of 1.31 eV.", "Some polarisation reaches 1 per μm at 2.00 eV, and at 2.42 eV all of them do, a spread of 0.42 eV. By axis, it is first reached at 2.42 eV along a, 2.34 eV along b and 2.00 eV along c.", "Up to 8 eV, the mean ε₂, smoothed by 0.1 eV, has a peak of 16 at 3.1 eV.", "Light of 589 nm lies above the direct gap, so the index there is the real part of a complex one, which we haven't tested and which can change fast with the wavelength. The mean index rises by 1.0669 from 656 to 486 nm, for an Abbe number of 2.5, which doesn't count, since the crystal absorbs at or near those wavelengths.", "Sunlight (AM1.5G) offers 52.1 mA/cm² above the band gap of 0.91 eV, of which a film 500 nm thick on a mirror, with no reflection at its front, absorbs 15.9 by direct transitions. With only the radiative loss of a perfect absorber with that gap, a film's efficiency would be 8.7%. With so indirect a gap a real film also absorbs with a phonon's help, as silicon does, and could be far more efficient.", "The remaining notes are on the crystal's structure and ground state.", "At its size, the gap in r²SCAN+rVV10 is typically 20 to 40% too narrow, by our tests, and can be under half the real one."]}, "run_times": {"this_property": ["HSE06 single point with band energies (8 atoms, 108 k-points, bands at 4 k-points): 19 s on 16 vCPUs (AMD EPYC).", "r²SCAN+rVV10 single point with independent-particle optics (8 atoms, 240 k-points, 120-point k-mesh for the optics, 70 bands, k·p interpolation between the k-points): 28 s on 4 vCPUs (AMD EPYC).", "r²SCAN+rVV10 single point with independent-particle optics (8 atoms, 240 k-points, 1 k-point for the optics, 12 empty bands): 13 s on 4 vCPUs (AMD EPYC).", "Together these used 7.8 vCPU-minutes."]}}